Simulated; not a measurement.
{"formula": "TiNbC2", "space_group": "P4/mmm", "property": "phonon-limited electrical resistivity", "method": {"name": "Harmonic phonons and their coupling to the electrons by linear response in r²SCAN, without spin–orbit coupling, and then the Boltzmann equation, whose result our own script scales to the converged plasma energy", "program": "dft", "known_error": "In our tests it gave 0.35 to 1.6 times the measured resistivities of 37 compounds, and typically 0.85 times."}, "notes": ["The mesh of phonons stands for a supercell 12 Å wide. The electrons' smearing of 0.4 eV, with which the phonons were calculated, can hide a weak charge-density wave. For the sums over the Fermi surface, the phonons and their coupling were interpolated onto a much denser mesh.", "The resistivity that is given without an axis is the inverse of the conductivity's mean over directions, the mean free path is a mean too, and the plasma energy a root mean square.", "In our tests on 20 superconductors, λ in r²SCAN was typically 1.5 times the value inferred from experiment."], "caution": "The crystal's structure or ground state is in some doubt; see the notes after the results.", "values": {"resistivity_300K_microohm_cm": 18, "resistivity_by_axis_300K_microohm_cm": {"a": 18, "c": 16}, "resistivity_rise_300K_percent_per_K": 0.46, "resistivity_77K_microohm_cm": 1.3, "resistivity_of_8nm_wire_along_best_of_three_axes_300K_microohm_cm": 22, "current_weighted_mean_free_path_300K_nm": 5.8, "drude_lifetime_300K_fs": 7.5, "electronic_thermal_conductivity_by_wiedemann_franz_300K_W_per_m_K": 41, "plasma_energy_eV": 6.1, "plasma_energy_by_axis_eV": {"a": 6.0, "c": 6.2}, "root_mean_square_fermi_speed_1e6_m_per_s": 0.71, "states_of_both_spins_at_fermi_level_per_eV_per_atom": 0.3, "electron_phonon_coupling_lambda": 0.57, "transport_electron_phonon_coupling": 0.72, "phonon_energy_below_which_half_of_the_transport_coupling_lies_meV": 30, "phonon_energy_below_which_half_of_the_resistivity_at_77K_lies_meV": 22}, "structure": {"cell": {"a": 3.123, "c": 4.401}, "sites": [["Ti", "1a", 0, 0, 0], ["Nb", "1d", 0.5, 0.5, 0.5], ["C", "1b", 0, 0, 0.5], ["C", "1c", 0.5, 0.5, 0]], "relaxed_in": "r²SCAN", "starting_structure": "a calculated one from the Open Quantum Materials Database"}, "ground_state": {"method": "r²SCAN", "program": "dft", "energy_above_hull_meV_per_atom": 7, "magnetic_order": "none"}, "notes_on_the_results": {"notes": ["In μΩ cm, the resistivity is 1207 times the transport coupling, λ_tr, over the square of the plasma energy in eV, times 0.80 for how fully 300 K excites the phonons, and times 0.94 for the rest: the current favours the states that scatter least, and the bands change within kT of the Fermi level. The rise with temperature and the value at 77 K are by Ziman's formula, which at 77 K lay 10 to 80% above the full Boltzmann equation in our tests.", "The wire is a square one along c, the best of three directions at right angles, whose walls scatter every electron diffusely. Wires in other directions may differ: in our two tests on cubic metals, they gave up to 7% more in NiAl, and about twice as much in ReO₃.", "The mean free path isn't scaled to the converged plasma energy, and its convergence with the mesh for the Fermi surface wasn't checked. With an eighth of the points on the mesh for the Fermi surface, the resistivity comes out 2% lower, and changes by up to 2% along single directions, and the wire's differs by 2%. The full mesh's density of states is within 3% of the converged one. The phonons' own mesh wasn't refined.", "The remaining notes are on the crystal's structure and ground state.", "The crystal lies 7 meV per atom above another structure of this formula, one from our own calculations in space group I4_1/amd."]}, "run_times": {"this_property": ["r²SCAN single point (4 atoms, 192 k-points): 5 s on 4 vCPUs (AMD EPYC).", "r²SCAN relaxation (4 atoms, 864 k-points, 5 steps): 10 s on 4 vCPUs (AMD EPYC).", "r²SCAN relaxation (4 atoms, 4,840 k-points, 4 steps): 9 s on 16 vCPUs (AMD EPYC).", "r²SCAN DFPT electron–phonon coupling with its ground state, Boltzmann resistivity and Eliashberg equations (4 atoms, 864 k-points, 32-point q-mesh, 16,384-point fine k- and q-mesh): 6.0 min on 16 vCPUs (AMD EPYC).", "Together these used 99 vCPU-minutes."]}}